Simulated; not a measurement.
{"formula": "Ni2IrCu", "space_group": "Cmmm", "property": "relaxed structure and formation energy", "method": {"name": "r²SCAN", "program": "our DFT code", "known_error": "On magnetic metals in our tests, it missed measured formation enthalpies by 0.08 eV per atom and volumes by 2% on average. Its competing phases and elements may have used any of our builds. Put on one zero, their energies agreed within 0.13 meV per atom in nine of ten, but about one magnetic run in fifty ended in another state."}, "notes": ["A learned potential took the relaxation's first steps, and DFT finished it. No distortion of lower symmetry was looked for, except any that an order of spins or orbitals brings, so the crystal may be unstable against one.", "The values with spin–orbit coupling rest on a further run, with no atom moved and the spins started along c. All the others leave it out. In our tests on six compounds, our DFT code and VASP differed by 0.01 eV per atom on average in the coupling's effect on the formation energy.", "The hull is built from a list of measured and predicted phases of these elements, in the same method. Most of those were relaxed by a learned potential and then loosely by DFT, which in a few left the potential's cell as it was.", "In our tests the cohesive energies of 22 transition metals missed by 0.4 eV per atom on average, and a compound carries its elements' errors in proportion.", "The states at the Fermi level are averaged over about 0.1 eV.", "The formation energy is relative to ferromagnetic fcc Ni, fcc Ir and fcc Cu.", "Our list of phases has no other structure of this formula, so none was compared.", "r²SCAN can give a metal moments that are too large, or that the real one lacks, and can choose the wrong order."], "structure": {"cell": {"a": 5.128, "b": 7.179, "c": 2.568}, "sites": [["Ni", "4e", 0.25, 0.25, 0], ["Ir", "2c", 0.5, 0, 0.5], ["Cu", "2d", 0, 0, 0.5]], "relaxed_in": "r²SCAN", "before_relaxation": {"source": "a calculated one from the Alexandria database", "space_group": "Cmmm", "cell": {"a": 5.174, "b": 7.218, "c": 2.608}, "sites": [["Ni", "4e", 0.25, 0.25, 0], ["Ir", "2c", 0.5, 0, 0.5], ["Cu", "2d", 0, 0, 0.5]]}}, "values": {"formation_energy_eV_per_atom": 0.033, "energy_above_hull_meV_per_atom": 43, "cohesive_energy_eV_per_atom": 5.05, "band_gap_eV": 0.0, "states_at_fermi_level_per_eV_per_atom": 0.97, "unenhanced_sommerfeld_coefficient_mJ_per_K2_per_mol_of_atoms": 2.28, "density_g_per_cm3": 13.11, "volume_Å3_per_atom": 11.82, "magnetic_order": "ferromagnetic", "kind_of_order_is_decided_in_this_method": true, "net_moment_μB_per_formula_unit": 1.31, "formation_energy_with_spin_orbit_eV_per_atom": 0.022, "band_gap_with_spin_orbit_eV": 0.0, "states_at_fermi_level_with_spin_orbit_per_eV_per_atom": 1.01, "dimensions_of_bonding": 3, "is_polar": false, "nearest_neighbours_Å": {"Ni–Cu": 2.55, "Ni–Ir": 2.55}, "neighbours": {"Ni": "4 Ir at 2.55 Å, 4 Cu at 2.55 Å and 4 Ni (2 at 2.56 and 2 at 2.57 Å) [cuboctahedron]", "Ir": "8 Ni at 2.55 Å, 2 Cu at 2.56 Å and 2 Ir at 2.57 Å [cuboctahedron]", "Cu": "8 Ni at 2.55 Å, 2 Ir at 2.56 Å and 2 Cu at 2.57 Å [cuboctahedron]"}, "lowest_mixture_of_other_formulas": [{"formula": "NiIr", "space_group": "I4_1/amd", "share_of_atoms": 0.5, "formation_energy_eV_per_atom": -0.021, "structure_is_from": "Alexandria"}, {"formula": "Cu", "share_of_atoms": 0.25}, {"formula": "Ni", "share_of_atoms": 0.25}], "energy_above_that_mixture_meV_per_atom": 43}, "run_times": {"relaxation_and_ground_state": ["The learned potential PET-OMat, first guess at the structure, which DFT may not use (4 atoms): 10 s on 4 vCPUs (AMD EPYC).", "Our DFT code, r²SCAN single point, 11 runs: from 8 s (4 atoms, 704 k-points, light settings) to 59 s (8 atoms, 352 k-points, spin-polarised, light settings) on 4 vCPUs, summing to 3.6 min.", "Our DFT code, r²SCAN single point (8 atoms, 13×13×13 k-mesh, spin-polarised): 29 s on 16 vCPUs (AMD EPYC).", "Our DFT code, r²SCAN relaxation, 3 runs (spin-polarised, 5 steps): from 7 s (4 atoms, 768 k-points) to 49 s (8 atoms, 13×13×13 k-mesh) on 16 vCPUs (AMD EPYC), summing to 77 s.", "Our DFT code, r²SCAN single point, 3 runs (8 atoms, spin-polarised, light settings): from 76 s (7×7×7 k-mesh) to 76 s (384 k-points) on 4 vCPUs (AMD EPYC), summing to 3.8 min.", "Our DFT code, r²SCAN single point with band energies (4 atoms, 4,394 k-points, bands at 708 k-points, spin-polarised): 19 s on 16 vCPUs (AMD EPYC).", "Our DFT code, r²SCAN single point with density of states (4 atoms, 2,662 k-points, spin-polarised): 16 s on 16 vCPUs (AMD EPYC).", "Our DFT code, r²SCAN+SOC single point with density of states (4 atoms, 2,662 k-points): 37 s on 16 vCPUs (AMD EPYC).", "Together these used 78 vCPU-minutes."]}}